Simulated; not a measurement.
{"formula": "RbPbPS4", "space_group": "Pnma", "property": "lattice thermal conductivity", "of": {"temperature_K": 300}, "method": {"name": "harmonic phonons by finite displacements in r²SCAN+rVV10", "program": "Our DFT code for the forces and phonopy 4.13 for the interpolation, with our own scripts for the force constants and sums", "known_error": "In our tests of r²SCAN, 11 of 136 crystals with a measured structure had an imaginary mode, and in 7 crystals whose lowest mode was at 20i to 73i cm⁻¹, VASP's lay within 9 cm⁻¹ of it."}, "notes": ["The vibrations are calculated without spin–orbit coupling, which can shift them with such heavy atoms.", "The remaining notes are on the crystal's structure and ground state.", "A measured crystal that otherwise matches it is reported with a distortion to a lower symmetry, which the calculated one lacks.", "The gap in r²SCAN+rVV10 is typically 20 to 30% too narrow, by our tests.", "With spin–orbit coupling a gap in r²SCAN+rVV10 is usually too narrow, so it needn't be nearer the real one than the gap without."], "caution": "Some of these results are doubtful; see the notes after them.", "values": {"conductivity_W_per_m_K": null}, "structure": {"cell": {"a": 17.125, "b": 6.675, "c": 6.47}, "sites": [["Rb", "4c", 0.2092, 0.25, 0.0036], ["Pb", "4c", 0.4799, 0.25, 0.7859], ["P", "4c", 0.4038, 0.25, 0.2797], ["S", "4c", 0.0211, 0.25, 0.1503], ["S", "4c", 0.3358, 0.25, 0.5377], ["S", "8d", 0.1195, 0.5037, 0.6021]], "relaxed_in": "r²SCAN+rVV10", "starting_structure": "a calculated one from the Materials Project"}, "ground_state": {"method": "r²SCAN+rVV10", "program": "our DFT code", "energy_above_hull_meV_per_atom": 0, "magnetic_order": "none"}, "notes_on_the_results": {"notes": ["No conductivity was calculated, since the Boltzmann equation needs every phonon to be real.", "There are imaginary modes at 4 of the 8 wavevectors that were calculated. The lowest calculated mode is 34i cm⁻¹ at Γ. It has 54% of its kinetic energy on S and 38% on Pb, and moves the atoms mostly along b. S moves furthest. So the crystal would distort at 0 K, unless zero-point motion prevents it. Heat can make such a structure stable, which harmonic phonons can't show."]}, "run_times": {"this_property": ["Our DFT code, r²SCAN+rVV10 single point, 110 runs: from 9 s (28 atoms, 32 k-points) to 2.4 min (56 atoms, 16 k-points) on 16 vCPUs, summing to 52 min.", "Our DFT code, r²SCAN DFPT permittivity and Born charges with their ground state (28 atoms, 24 k-points, further k-points of its own for the field's response): 75 s on 16 vCPUs (AMD EPYC).", "phonopy, phonon spectrum and thermal properties from given force constants (28 atoms): 5 s on 4 vCPUs (AMD EPYC).", "phonopy, phonon density of states from given force constants (28 atoms): 2 s on 4 vCPUs (AMD EPYC).", "Together these used 14 vCPU-hours."]}}